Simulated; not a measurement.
{"formula": "BaTm2ZnO5", "space_group": "Pnma", "property": "lattice thermal conductivity", "of": {"temperature_K": 300}, "method": {"name": "the phonons' Boltzmann equation with three-phonon, four-phonon and isotope scattering, and wave-like tunnelling between branches, on forces from r²SCAN", "program": "Our DFT code, phono3py 4.13 and FourPhonon 1.3, with our own scripts for the force constants", "known_error": "In our test of r²SCAN near 300 K on 44 crystals that are bonded in three dimensions, it lay typically 13% above single crystals' measured values and 50% above polycrystals', and one in ten was off by a factor of 2."}, "notes": ["The conductivity is a mean over directions, for the perfect lattice as it is at 0 K, whether or not that survives to this temperature.", "The force constants were fitted to the forces in 40 randomly displaced supercells, with Born charges found by perturbation theory in our DFT code with r²SCAN.", "The strongest bonds set the cubic forces' share, which says little of a loosely held atom.", "The carriers' medians are weighted by the heat that each mode carries, and that of the free path needn't be the product of the other two. These medians follow whichever modes still carry the heat, so more scattering can raise them.", "Branches are counted from the lowest at each wavevector.", "The phonons' mesh has 147 wavevectors, and a listed mode's share of the heat is that of all its equivalent wavevectors together. The modes nearest Γ also stand for the longer waves that the mesh misses, so their shares, and those of the lowest frequencies, depend on the mesh.", "Tunnelling between branches is in the conductivity, and is left out of the shares of the heat and of the medians.", "The 4f levels of Tm, which scatter phonons and hold heat in a real crystal, are left out.", "An element's sites are numbered in the order in which the structure lists them.", "Wavevectors q are in the reciprocal axes of the conventional cell.", "Our tests of these vibrations against measurement had no crystal with a partly filled 4f shell in the core.", "The remaining notes are on the crystal's structure and ground state.", "Tm is calculated as trivalent, with its 4f electrons held in the core, so their moment and levels are left out. Its PAW file is pslibrary's, regenerated with an added f projector that was set by agreement with VASP.", "Tm's empty 4f level may really lie below the conduction band, and narrow the gap.", "The gap in r²SCAN is usually too narrow, unless a real 4f level lies inside it."], "values": {"conductivity_W_per_m_K": 4.6, "conductivity_by_axis_W_per_m_K": {"a": 4.2, "b": 5.2, "c": 4.3}, "isotopically_pure_conductivity_W_per_m_K": 4.6, "conductivity_in_100_nm_grains_W_per_m_K": 3.1, "conductivity_by_axis_within_one_100_nm_grain_W_per_m_K": {"a": 2.8, "b": 3.8, "c": 2.7}, "frequency_below_which_heat_is_carried_in_100_nm_grains_cm-1": {"50%": 63, "90%": 219}, "percent_of_heat_by_the_lowest_three_branches_in_100_nm_grains": 51, "lattice_thermal_diffusivity_mm2_per_s": 1.7, "isochoric_heat_capacity_MJ_per_m3_K": 2.61, "heat_carriers": {"median_free_path_nm": 48, "median_speed_km_per_s": 2.8, "median_lifetime_ps": 16, "percent_of_heat_capacity_that_carries_half_the_heat": 0.52}, "frequency_below_which_heat_is_carried_cm-1": {"50%": 51, "90%": 149}, "percent_of_heat_by_frequency_cm-1": {"0 to 50": 45, "50 to 100": 38, "100 to 150": 7, "150 to 200": 3, "200 to 250": 2, "250 to 300": 1, "over 300": 4}, "percent_of_heat_by_branch": {"1": 18, "2": 28, "3": 16, "4": 7, "5": 10, "6": 1, "7 to 108": 21}, "modes_that_carry_the_most_heat": [{"branch": 3, "at": "q = (0, 0, 1/7)", "equivalent_wavevectors": 2, "frequency_cm-1": 35, "speed_km_per_s": 5.1, "lifetime_ps": 44, "percent_of_heat": 4.6}, {"branch": 3, "at": "q = (0, 1/7, 0)", "equivalent_wavevectors": 2, "frequency_cm-1": 51, "speed_km_per_s": 5.7, "lifetime_ps": 24, "percent_of_heat": 4.5}, {"branch": 5, "at": "q = (1/3, 0, 1/7)", "equivalent_wavevectors": 4, "frequency_cm-1": 63, "speed_km_per_s": 4.8, "lifetime_ps": 18, "percent_of_heat": 4.0}, {"branch": 2, "at": "q = (1/3, 1/7, 1/7)", "equivalent_wavevectors": 8, "frequency_cm-1": 47, "speed_km_per_s": 3.1, "lifetime_ps": 21, "percent_of_heat": 3.5}, {"branch": 4, "at": "q = (1/3, 0, 0)", "equivalent_wavevectors": 2, "frequency_cm-1": 49, "speed_km_per_s": 4.6, "lifetime_ps": 24, "percent_of_heat": 3.3}, {"branch": 2, "at": "q = (0, 0, 1/7)", "equivalent_wavevectors": 2, "frequency_cm-1": 23, "speed_km_per_s": 3.3, "lifetime_ps": 73, "percent_of_heat": 3.3}, {"branch": 3, "at": "q = (0, 1/7, 1/7)", "equivalent_wavevectors": 4, "frequency_cm-1": 57, "speed_km_per_s": 5.0, "lifetime_ps": 15, "percent_of_heat": 3.2}, {"branch": 2, "at": "q = (1/3, 0, 0)", "equivalent_wavevectors": 2, "frequency_cm-1": 30, "speed_km_per_s": 3.1, "lifetime_ps": 51, "percent_of_heat": 3.2}], "heat_capacity_weighted_anharmonic_linewidth_percent_of_frequency": 2.8, "cubic_forces_at_classical_thermal_displacements_percent_of_harmonic": 14, "four_phonon_percent_of_heat_carrying_phonons_scattering": 5, "tunnelling_percent_of_conductivity": 12}, "structure": {"cell": {"a": 12.168, "b": 5.64, "c": 6.968}, "sites": [["Ba", "4c", 0.1008, 0.25, 0.0781], ["Tm", "4c", 0.2079, 0.25, 0.6213], ["Tm", "4c", 0.4256, 0.25, 0.9012], ["Zn", "4c", 0.349, 0.25, 0.3092], ["O", "4c", 0.3979, 0.25, 0.5787], ["O", "8d", 0.0659, 0.5006, 0.6639], ["O", "8d", 0.2246, 0.5004, 0.3617]], "relaxed_in": "r²SCAN", "starting_structure": "a measured one from the Crystallography Open Database"}, "ground_state": {"method": "r²SCAN", "program": "our DFT code", "energy_above_hull_meV_per_atom": 3, "magnetic_order_without_4f_moments": "none"}, "notes_on_the_results": {"notes": ["The conductivity would be 5% higher without four-phonon scattering, and unchanged in the relaxation-time approximation.", "Our own correction for the longest sound waves, which phono3py's mesh samples poorly, gives 17% of the conductivity.", "The grains' walls are taken to scatter every phonon. The conductivity in grains includes 0.55 W/(m K) of tunnelling, which was calculated again with the walls' scattering added to the modes' widths. The values by axis within one grain include tunnelling.", "Tunnelling isn't calculated again for the mean values without four-phonon scattering and with one isotope of each element, but is held at 0.55 W/(m K).", "By the fitted force constants, the lowest optical mode at Γ is 55 cm⁻¹, moving the atoms mostly along b, with 54% of its kinetic energy on Tm (46% on Tm1), 21% on Ba and 16% on O (11% on O3); and the lowest mode of the waves that double the cell, at q = (1/2, 0, 0), is 31 cm⁻¹, moving the atoms mostly along b, with 56% of its kinetic energy on Tm (30% on Tm1 and 26% on Tm2), 21% on Ba, 13% on O and 10% on Zn. Under 40 cm⁻¹ the fit can be off by tens of cm⁻¹, and can hide a weak instability. A mode can be low because its atoms are heavy, so these shares needn't show which atom is held most loosely.", "A separate calculation of its harmonic spectrum, by frozen waves, found no imaginary mode at its own wavevectors."]}, "run_times": {"this_property": ["Drawing of randomly displaced supercells: 3 s on 4 vCPUs (Intel Xeon).", "Our DFT code, r²SCAN single point, 44 runs: from 10 s (108 atoms, 2 k-points) to 78 s (180 atoms, 6 k-points) on 16 vCPUs (AMD EPYC), summing to 18 min.", "Our DFT code, r²SCAN DFPT permittivity and Born charges with their ground state (36 atoms, 24 k-points, 96-point k-mesh for the field's response in a reduced basis): 6.2 min on 16 vCPUs (AMD EPYC).", "phono3py and FourPhonon, phonon Boltzmann transport with three-phonon scattering and randomly sampled four-phonon processes, after a fit of force constants to given forces (36 atoms, 147 three-phonon q-points): 6.3 min on 16 vCPUs (AMD EPYC).", "Together these used 8.2 vCPU-hours."]}}